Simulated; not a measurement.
{"formula": "Ga2GeSe", "space_group": "I-42d", "property": "point defect", "of": {"defect": "interstitial Ge"}, "method": {"name": "HSE06 supercell at one k-point, with the atoms held where r²SCAN left them after a search in PBEsol, and corrected for its size", "program": "VASP 6.6.1, with our DFT code for the band gap and the permittivities, and pydefect 0.10.1 for the correction", "known_error": "This sort of defect wasn't checked systematically, but donors' levels deeper than 0.1 eV were 0.3 eV from measured ones on average, and anion vacancies' 0.5 eV."}, "notes": ["Charges from +4 to −2 were calculated, in a supercell of 48 atoms whose images lie 10.7 Å apart. There, at one mean-value k-point, away from Γ, VASP relaxed 40 defect structures with PBEsol, and then, with r²SCAN, the best at each charge that the defect held. A relaxation stops, often at its first step in the second functional, once it is predicted to gain under 4 meV more in the first or 8 meV in the second, and that gain is counted. One that runs out of steps may have up to 50 meV left. The size correction (after Kumagai and Oba) uses a static permittivity of 15.5 to 16.4 by axis.", "Each charge's spin was chosen in PBEsol, at a k-point that splits degenerate levels, so a higher one may be the true one. Only its likeliest places were calculated, so a lower one may have been missed. Only the nearest neighbours are listed, so longer bonds may be left out."], "caution": "Some of these results are doubtful; see the notes after them.", "values": {"host_band_gap_eV": 1.2, "stable_charges": [2, 1, 0, -2], "transition_levels": [{"charges": "+2/+1", "above_valence_band_eV": 0.78, "below_conduction_band_eV": 0.42}, {"charges": "+1/0", "above_valence_band_eV": 0.8, "below_conduction_band_eV": 0.4}, {"charges": "0/-2", "above_valence_band_eV": 1.06, "below_conduction_band_eV": 0.14}]}, "structure": {"cell": {"a": 5.728, "c": 11.579}, "sites": [["Ga", "8d", 0.2283, 0.25, 0.125], ["Ge", "4a", 0, 0, 0], ["Se", "4b", 0, 0, 0.5]], "relaxed_in": "r²SCAN", "starting_structure": "a calculated one from the Alexandria database"}, "ground_state": {"method": "r²SCAN", "program": "our DFT code", "energy_above_hull_meV_per_atom": 0, "magnetic_order": "none"}, "notes_on_the_results": {"notes": ["VASP then ran HSE06 on five of the defect's structures and on the perfect cell, with the atoms held. Those are the states that were stable in r²SCAN or might become so, and the hybrid hasn't tested any other charge. The valence-band top is the perfect cell's highest level, moved by r²SCAN's step from its k-point to the true top, and the gap of 1.2 eV is HSE06's by our DFT code.", "As the Fermi level rises through the gap, the defect's charge goes from +2 to +1, then 0, then −2. (+2/+1) lies 0.78 eV above the valence-band top and 0.42 eV below the conduction-band bottom. (+1/0) lies 0.80 eV above the valence-band top and 0.40 eV below the conduction-band bottom. (0/−2) lies 1.06 eV above the valence-band top and 0.14 eV below the conduction-band bottom. It takes more than one electron at once (negative U), and there the charge −1 lies 0.16 eV higher.", "Counting from the valence-band top, the study from r²SCAN's energies, in the same gap, has (+2/+1) at 0.62 eV; (+1/0) at 0.72 eV; (0/−2) at 0.91 eV.", "At a charge of +2, it has 4 Ga at 2.67 to 2.79 Å, 3 Ge at 2.83 to 2.91 Å and 3 Se at 2.86 to 3.04 Å. At a charge of +1, with one unpaired electron and 35% of the atoms' spin on one Ge and one Ga, it has 3 Ga at 2.48 to 2.98 Å, 1 Se at 2.48 Å and 2 Ge at 2.72 to 2.76 Å, and one Se atom has moved 1.0 Å away from it. At a charge of 0, it has 2 Ga at 2.44 to 2.80 Å, 1 Se at 2.48 Å and 2 Ge at 2.72 to 2.79 Å, and one Se atom has moved 1.0 Å away from it. At a charge of −2, it has 2 Ga at 2.41 Å, 1 Se at 2.41 Å and 1 Ge at 2.47 Å, and one Se atom has moved 1.3 Å away from it.", "That near the conduction-band bottom, and at so high a charge, (0/−2) may not lie in the gap at all, given the error of the correction for the cell's size.", "The charge +1 is stable by only 0.01 eV, which is within this method's error, so it may not be stable at all.", "The remaining notes are on the crystal's structure and ground state.", "At its size, the gap in r²SCAN is typically 20 to 40% too narrow, by our tests, and can be under half the real one."]}, "run_times": {"this_property": ["Our DFT code, r²SCAN single point (8 atoms, 75 k-points): 15 s on 4 vCPUs (Intel Xeon).", "Our DFT code, HSE06 single point with band energies (8 atoms, 75 k-points, bands at 1 k-point): 26 s on 16 vCPUs (AMD EPYC).", "Our DFT code, r²SCAN single point with band energies (8 atoms, 5×5×5 k-mesh, bands at 4 k-points): 10 s on 4 vCPUs (AMD EPYC).", "Our DFT code, r²SCAN DFPT Γ-point phonons, permittivity and Born charges with their ground state (8 atoms, 147 k-points, further k-points of its own for the field's response): 79 s on 16 vCPUs (AMD EPYC).", "pydefect, finite-size charge corrections, 41 runs: 2 to 3 s each on 4 vCPUs, summing to 88 s.", "Its runs, timed or not, include those on the perfect crystal, and the semilocal search for the defect's structures."]}}